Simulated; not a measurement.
{"formula": "LaCu3Cr4O12", "space_group": "Im-3", "property": "relaxed structure and formation energy", "method": {"name": "r²SCAN+U (U = 1 eV on Cr)", "program": "dft", "known_error": "On oxides and halides with a U in our tests, it missed measured formation enthalpies by 0.03 eV per atom and volumes by 1% on average. Its competing phases and elements may have used one too. Put on one zero, their energies agreed within 0.13 meV per atom in nine of ten, but about one magnetic run in fifty ended in another state."}, "notes": ["A learned potential took the relaxation's first steps, and DFT finished it. No distortion of lower symmetry was looked for, except any that an order of spins or orbitals brings, so the crystal may be unstable against one.", "The hull is built from a list of measured and predicted phases of these elements, in the same method. Most of those were relaxed by a learned potential and then loosely by DFT, which in a few left the potential's cell as it was.", "The energies of the metals with a U, and of O₂, F₂ and Cl₂, each have a shift that is fitted to measured formation enthalpies.", "The formation energy is relative to double hcp La, fcc Cu, Cr's fitted energy and O₂'s fitted energy.", "Our list of phases has no other structure of this formula, so none was compared.", "r²SCAN binds monovalent Cu in oxides too weakly against divalent Cu and the metal, by about 0.1 eV for each Cu atom in our test against measurement. So it makes Cu₂O unstable against CuO and Cu, though the real one is stable.", "Its gap is called direct or indirect in the zone of the magnetic cell, which is twice as large as the crystal's primitive cell and folds its bands.", "In our tests on oxides, the gap in r²SCAN with a U missed measured ones by 0.5 eV on average, and was about as often too wide as too narrow.", "r²SCAN+U can choose the wrong magnetic order, or give one to a crystal that really has none."], "values": {"formation_energy_eV_per_atom": -2.016, "energy_above_hull_meV_per_atom": 0, "band_gap_eV": 0.65, "gap_is_direct": false, "least_direct_gap_eV": 0.79, "density_g_per_cm3": 6.18, "volume_Å3_per_atom": 9.8, "magnetic_order": "antiferromagnetic", "kind_of_order_is_decided_in_this_method": true, "net_moment_μB_per_formula_unit": 0.0, "dimensions_of_bonding": 3, "is_polar": false, "nearest_neighbours_Å": {"Cu–O": 1.88, "Cr–O": 1.97, "La–O": 2.6}, "neighbours": {"La": "12 O at 2.60 Å [LaO₁₂ icosahedron]", "Cu": "4 O at 1.88 Å [CuO₄ square, angles 85 to 95°]", "Cr": "6 O at 1.97 Å [CrO₆ octahedron]", "O": "1 Cu at 1.88 Å, 2 Cr at 1.97 Å and 1 La at 2.60 Å"}, "shortest_distances_of_other_pairs_Å": {"La–Cr": 3.17, "Cu–Cr": 3.17, "La–Cu": 3.66, "Cu–Cu": 3.66, "Cr–Cr": 3.66}, "lowest_mixture_of_other_formulas": [{"formula": "Cr2O3", "space_group": "R-3c", "share_of_atoms": 0.35, "formation_energy_eV_per_atom": -2.375, "structure_is_from": "the Materials Project"}, {"formula": "CuO", "space_group": "C2/c", "share_of_atoms": 0.3, "formation_energy_eV_per_atom": -0.845, "structure_is_from": "the Materials Project"}, {"formula": "LaCrO4", "space_group": "P2_1/c", "share_of_atoms": 0.18, "formation_energy_eV_per_atom": -2.789, "structure_is_from": "the Materials Project"}, {"formula": "La2Cr3O12", "space_group": "Fddd", "share_of_atoms": 0.17, "formation_energy_eV_per_atom": -2.417, "structure_is_by_analogy": true}], "energy_above_that_mixture_meV_per_atom": -19}, "structure": {"cell": {"a": 7.319}, "sites": [["La", "2a", 0, 0, 0], ["Cu", "6b", 0, 0.5, 0.5], ["Cr", "8c", 0.25, 0.25, 0.25], ["O", "24g", 0, 0.1731, 0.3109]], "relaxed_in": "r²SCAN+U (U = 1 eV on Cr)", "before_relaxation": {"source": "a calculated one from the Open Quantum Materials Database", "space_group": "Im-3", "cell": {"a": 7.337}, "sites": [["La", "2a", 0, 0, 0], ["Cu", "6b", 0, 0.5, 0.5], ["Cr", "8c", 0.25, 0.25, 0.25], ["O", "24g", 0, 0.1794, 0.3029]]}}, "notes_on_the_results": {"notes": ["The relaxed crystal is itself among the listed phases, one from OQMD.", "Occupations of the d shells' natural orbitals, out of 1 for each spin, with U = 1 eV on Cr: Cr, majority 0.96, 0.93 × 2, 0.32 × 2 and minority 0.26 × 2, 0.13, 0.10 × 2."]}, "run_times": {"relaxation_and_ground_state": ["r²SCAN+U single point, 6 runs (20 atoms): from 11 s (5×5×5 k-mesh, light settings) to 28 s (6×6×6 k-mesh, spin-polarised) on 4 vCPUs (AMD EPYC), summing to 1.8 min.", "r²SCAN+U single point, 5 runs (spin-polarised): from 11 s (20 atoms, 5×5×5 k-mesh, light settings) to 24 s (40 atoms, 5×5×5 k-mesh) on 16 vCPUs (AMD EPYC), summing to 85 s.", "r²SCAN+U search for the lowest filling of the orbitals (20 atoms, 3×3×3 k-mesh, spin-polarised, light settings): 42 s on 4 vCPUs (AMD EPYC).", "r²SCAN+U relaxation, 2 runs (spin-polarised, 5 steps): 13 s (20 atoms, 5×5×5 k-mesh) and 27 s (40 atoms, 54 k-points) on 16 vCPUs (AMD EPYC).", "r²SCAN+U single point with band energies, 2 runs (40 atoms, 5×5×5 k-mesh, spin-polarised): 22 s (bands at 4 k-points) and 40 s (bands at 36 k-points) on 16 vCPUs (AMD EPYC).", "Together these used 60 vCPU-minutes."]}}